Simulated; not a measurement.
{"film": "Cu", "face": "Cu(111)", "precursor": "Cu(dmap)2", "co_reactants": ["H2O"], "abbreviations": {"Hdmap": "1-dimethylamino-2-propanol, C5H13NO", "dmap": "1-dimethylamino-2-propoxide, C5H12NO"}, "about": "A calculated cycle of thermal atomic layer deposition (ALD), in growth on one face of the film itself, so it says nothing of nucleation on another material. Its values are calculated, and use a measurement only where they say so. The precursor and the process may never have been tried, and volatility wasn't calculated. * marks an adsorbed species, (g) a gas and (s) a solid. Formulas show which atoms are joined, and no multiple bonds.", "caveat": "In rev-vdW-DF2's tests of this slab with Cl, CO and an adatom, a finer k-mesh than the energies' moved an energy of adsorption by up to 0.02 eV (1.4%), a wider cell (where the site was the same) by 0.03 eV (2.2%), and more held layers by 0.04 eV (3.0%), where the percentages are of those energies' mean size.", "series": ["Thermal ALD on Cu(111) with H2O, in which the metal's precursor changes", "Thermal ALD on Cu(111) from Cu(dmap)2, in which the co-reactant changes", "Thermal ALD from Cu(dmap)2 and H2O, in which the film or its face changes"], "conditions": "Cu(dmap)2 at 10 Pa for 2 s, then H2O at 100 Pa for 10 s, each followed by 5 s in vacuum.", "method": {"slab": "The slab was cut from the crystal at rev-vdW-DF2's lattice (a = 3.608 Å), and is 6.2 Å thick, with its lowest 50% of atoms held.", "dft": "Plane-wave PAW DFT in our DFT code. Each adsorbed fragment and each step was calculated alone on a slab about 11 to 14 Å wide. Learned potentials proposed poses and paths, and rev-vdW-DF2 gave the structures and the adsorbates' harmonic vibrations. r²SCAN+rVV10, optB88-vdW and RPBE are single points on those. optB88-vdW is close kin to rev-vdW-DF2, so their agreement shows little. RPBE has no dispersion, and can leave a molecule unbound on those structures, which acts as a false barrier to its landing, so its kinetics means little for bulky precursors.", "network": "The steps were listed by rule: the loss of each ligand, the scissions of small fragments, chosen transfers of H and of ligands, and the ways to volatile products. A step outside that list may be faster. A metal complex or silane that any of our cycles doses is taken only in the pose in which it lands, even where a step makes it on the face. Some have a form that is lower by 0.2 to about 2 eV, so such a step can be far too slow. A larger ligand breaks down only by the one or two routes that a rough search with the learned potential PET-MAD found easiest, and takes H in one order. That choice matters: for one Ru precursor, adding other cycles' carbon fragments cut the growth 7 to 600 times, and the precursor's own deposition thousands of times.", "rates": "Harmonic transition-state theory, on the adsorbates' own modes less a saddle's lowest, with those under 50 cm⁻¹ raised to that, and ideal gases with their full entropy. There's no tunnelling, and equivalent paths count once. Diffusion and a molecule's landing in its adsorbed state are assumed to have no barrier. An atom joins or leaves a solid, with no barrier, as a bare adatom. On a flat face a lone one usually lies well above the solid, so the last ligand may leave more easily at a real step or island. A metal atom can also do so with one of the face's O, as at a kink, and in a further run with one halogen. Either can give etching, which may or may not be real. Where DFT's layers of a compound film's own elements, or of Al or Zn, gather into islands, atoms also pass straight between those and the solids, which can speed etching as well as growth, though a step's values are a lone adatom's. Other atoms first have to leave theirs.", "simulation": "Our own mean-field rate equations, with 15 sites a nm² and nothing fitted to measurements, ran from the clean face for up to 100 cycles. Residues can go on building up for thousands, so even a growth that isn't marked as still changing may later fall, or stop. By-products never return, one with a metal, Si or B but no C or H leaves no faster than its vapour pressure in that functional allows (where it isn't also a reactant, and the calculated solids and 100 Pa of O2 can make it up; RPBE's is often many powers of ten above the others', and can give false etching), and the face keeps its structure. In a cycle, residues stay on top and block the face, and a solid that their chemical potentials favour is only noted. The precursor was also run by itself, on the steps that all its cycles on this face share, and once more with its metal's carbides, nitrides, oxides and phosphides free to grow and one atomic layer of the film within reach. Any carbon of its own can also become graphite, with no barrier, in a third such run, and in no other. In those three its own O, and its N except on a nitride, are crowded as its other fragments are. No other solid has a surface of its own, so the model can miss the growth of an oxide that ends a real window. The cycles ended sooner only where they repeated exactly, or were very slow to integrate. Any others are marked as still changing if their deposit varied by over 5% plus 0.005 atoms a nm² in the last 30, unless they swing. A swing's mean can depend on the time steps. Bare foreign adatoms that are under 1e-20 a site name no solid, unless the face also holds islands of them, or bare carbon chains.", "crowding": "A fragment's binding weakens as in DFT's layers of it, or of one with the same two or more atoms other than H, and steeply beyond the densest, which a small cell can make too sharp for a large ligand. Any other, and NH3, is raised by the layer's spreading pressure times its van der Waals footprint, and if it's volatile by at most its binding. Any attraction in DFT's layers is left out, unless single atoms gather into islands. A gas with a calculated vapour pressure counts as volatile above 1e-4 Pa, a sharp switch that can itself start or stop the growth. Only this cycle's own layers lend their curves, so another cycle on this face may crowd the same fragment differently. A molecule that may lie on top of the layer takes almost no room, so one that evaporates slowly can pile up past a layer. A metal complex's saddle is raised as its reactants are, and any other by the mean of its two sides. There are no hydrogen bonds between unlike species, so NH3 and H2O are hindered too much. In 5678 of our rev-vdW-DF2 calculations of a fragment or a saddle in a layer of another, made after this rule was chosen, the mean rise was 0.52 eV, and 0.80 eV by this rule, whose mean error was 0.50 eV (77% of the rises' mean size). 40% of those layers were of O, CO, Cl or F, and 75% on pure metals. A full layer can jam, since a step's products need their whole size in it, which can give a false lack of growth. Growth can be very sensitive to those sizes: making one residue 7% smaller cut one cycle's a hundredfold, and giving fragments that differ only in H their own sizes, in place of one, moved some onsets by over 200 K, in several functionals alike. The model also assumes that H crowds only H, that bare metal atoms crowd only each other, that a co-reactant's own O, N, halogen, Si, B, Al or Zn species crowd only each other (but for O beside a halide or oxide precursor), and that all the rest crowd each other. In DFT's layers those groups do crowd each other. The assumption stands in for a real layer's defects and for reactions on top of it, so the groups' amounts can add up to more than a real face holds. One further run has a single group. Where a layer was calculated in two cells, and its lone fragment binds more strongly in the wider one than in the narrower, that gain is left out, as is any smaller repulsion."}, "checks_against_measurements": ["This model missed our pass mark against published processes (70% of each outcome right, and temperatures within 50 K, better than guessing their median and 75% in order). So did an earlier version, whose cases guided its changes. It ran at its own doses, on flat faces, and is fitted to no case, but wasn't built blind to any. Growth counted, self-limited or not, at any temperature that the paper tried, unless one foreign solid stayed favoured. The figures are rev-vdW-DF2's. Its new cases are too few for a pass. Of 6 processes that grew the metal, it grew it in 3, but all of those are just old cases with one more dose. In 6 that grew an oxide or a nitride, it grew no metal, but nothing else either. For 7 precursors, its temperatures of decomposition were a mean 219 K from the published ones (42% of the absolute temperature; +162 K with its sign), or 120 K (23%; +40 K) if their carbon can become graphite, against 85 K for guessing their median. Many of the published ones are only upper bounds, and one is disputed. On the old cases, which are no test of the changes, it grew the metal in 19 of the 24 that did (RPBE in 4, and rev-vdW-DF2 in 2 if every adsorbate crowds every other), and wrongly in 3 of the 11 that didn't. It was off by 78 K (16%; +58 K) in 18 lowest reported temperatures of growth, against 47 K for guessing, and by 267 K (50%; +255 K) in 8 of decomposition, or 126 K (24%; +37 K) with graphite, against 86 K. Temperatures outside 50 to 650 °C count as those ends, and without graphite 9 of the 15 precursors didn't decompose below 650 °C. Most of the processes that grew the metal burn the ligands of Ru, Rh or Ir, and none confirms the model's growth from a chloride, or of a silicide or an aluminide.", "The model also missed our pass mark on published processes for Co, Cu, Ni, Pt, W and four nitrides, with no silicide or aluminide among them. They were listed beforehand, but the model was then changed after runs on closely related cycles, and a few weren't calculated. In rev-vdW-DF2 it grew the metal in 13 of 15 that did (7 if every adsorbate crowds every other, and 4 in RPBE), though two of those were only a Cu precursor's own decomposition. The count stayed at 13 until more of nitrogen's steps were added, which made it 14, but that came after these results had been seen, so the gain is no test. It grew the metal in just 2 of 12 more that had been set aside as poorer tests. It grew a conducting nitride in 2 of 10 that did, and only from 450 °C. Of 28 that gave an oxide, another nitride or nothing, it wrongly grew the conductor in 11 (4 with that crowding), and nothing in 14. With O₂ or O₃ as the only co-reactant, all 12 processes of Co, Cu, Ni and W really gave oxides, but it gave the metal in 7. It was off by a mean 122 K (23% of the absolute temperature; +89 K with its sign) in 11 lowest reported temperatures of growth, most of all on the nitrides, against 79 K for guessing their median. In 11 temperatures of decomposition, many only bounds and none on Cu or Ni, it was off by 264 K (51%; +264 K), or 135 K (26%; +84 K) with graphite, against 66 K. Those figures count as 650 °C the 2 that didn't grow below that, and the 7 that didn't decompose (1 with graphite).", "Against the tabulated enthalpies of 26 whole reactions of 12 precursors (halides, carbonyls and RuO₄), for each molecule of precursor, the mean absolute error was 1.57 eV (47% of the mean size) in rev-vdW-DF2, 1.59 (47%) in r²SCAN+rVV10, 1.94 (57%) in optB88-vdW and 1.76 (52%) in RPBE. Every one was too far uphill in every method, so the methods' spread doesn't show this error. VASP repeated three of them in all but RPBE, and was a further 0.05 to 0.36 eV uphill (2% to 13% of the error). In rev-vdW-DF2, 93 differences between them of over 0.3 eV (5.1 on average) were 15% off, and 95% had the right sign. So rev-vdW-DF2 missed our pass mark (0.5 eV and 15%). For 3 that burn two precursors' ligands, the mean absolute error was 5.53 eV (8.9% of the mean size) in rev-vdW-DF2, 4.46 (7.1%) in r²SCAN+rVV10, 5.67 (9.1%) in optB88-vdW and 4.88 (7.8%) in RPBE. So rev-vdW-DF2 missed our pass mark (the same).", "Against 15 barriers of small molecules on Ru, Rh, Ir and NiAl, derived from measurements (three are those of functionals that match molecular beams, one of them RPBE), the mean absolute error was 0.41 eV (46% of the mean size) in rev-vdW-DF2, 0.50 (55%) in r²SCAN+rVV10, 0.35 (39%) in optB88-vdW and 0.16 (18%) in RPBE. On average rev-vdW-DF2 put the 7 from the gas 0.56 eV (77%) too low, the 5 splittings on the surface 0.29 eV (31%) too low and the 3 recombinations 0.28 eV (22%) too high. In rev-vdW-DF2, 29 differences between them of over 0.2 eV (0.87 on average) were 58% off, and 86% had the right sign. So rev-vdW-DF2 missed our pass mark (0.2 eV and 25%, with differences under 50% off and 85% right in sign). RPBE met it. Trends between faces are barely tested. No measured case had a halogen, a precursor or a large ligand, or was on Mo or a silicide.", "Against 9 binding energies of H, O and small molecules on Ru, Rh and Ir, derived from measurements, the mean absolute error was 0.33 eV (29% of the mean size) in rev-vdW-DF2, 0.49 (43%) in r²SCAN+rVV10, 0.33 (29%) in optB88-vdW and 0.29 (25%) in RPBE. In rev-vdW-DF2, all of them were too strong. RPBE's error is mostly that of NH₃ and two alkanes, which it binds too weakly or not at all. In rev-vdW-DF2, 7 differences between them of over 0.2 eV (0.61 on average) were 25% off, and 100% had the right sign. So rev-vdW-DF2 missed our pass mark (0.2 eV and 25%, with differences under 50% off and 85% right in sign). Trends between faces are barely tested. No measured case had a halogen, a precursor or a large ligand, or was on Mo or a compound."], "this_network": {"fragments": 86, "steps": {"with a saddle": 137, "with no saddle on their lowest proposed path": 1, "with an estimated top": 1}, "layers": 17}, "how_steps_are_given": "Each functional's list is the reaction energy and the barrier (electronic, in eV), and log10 of the rate constant per second at 200, 300 and 400 °C. All are for the bare face, and count from reactants that lie apart, so crowding changes them. A rate is the constant times each reactant's coverage, and a landing's is for one site at its dose's pressure. The bonds and the prefactor are rev-vdW-DF2's, and the prefactor goes with the electronic barrier at 300 °C. The lists of fastest steps rank only scissions, chosen transfers and desorption, and not additions or most other reverse steps, which may be faster.", "cycle": {"simulation": "rev-vdW-DF2's at 50 °C", "outcome": "unlimited growth", "its last cycle's balance for each Cu atom, to two figures, without traces but with side reactions, which an endless supply of gas can make huge": "Cu(dmap)2(g) → Cu(s) + 0.32 Hdmap(g) + 1.7 CH3N(CH3)CH2C(CH3)O(g) + 0.68 H2(g)", "route": "One closed route along that cycle's net flows, for one unit of Cu. Others run beside it, so its net reaction needn't be the balance. On balance this route takes up no H2O.", "net": {"reaction": "Cu(dmap)2(g) → Cu(s) + 2 CH3N(CH3)CH2C(CH3)O(g) + H2(g)", "electronic energy, and free energy at 200, 300 and 400 °C with each gas at 1 bar, in eV": {"rev-vdW-DF2": [0.31, -1.78, -2.15, -2.52], "r²SCAN+rVV10": [0.69, -1.4, -1.77, -2.14], "optB88-vdW": [0.39, -1.7, -2.07, -2.44], "RPBE": [-0.35, -2.44, -2.81, -3.18]}, "agreement": "The functionals agree on the sign at 300 °C, where they differ by up to 1.04 eV, or 47% of its mean size.", "by_other_methods": {"about": "Enthalpy at 298 K, partly from measurement. The gases and the solid's free atoms are in each method, in Gaussians, with rev-vdW-DF2's vibrations. The atoms condense by their elements' measured enthalpies of sublimation (CRC Handbook, 2000), and a compound forms from its elements in rev-vdW-DF2. It has no spin–orbit coupling, whose lowering of a heavy atom would put deposition further downhill. No rate or simulation uses it. Against the tabulated enthalpies of 12 reductions of gaseous halides and oxides by H₂, the mean absolute error was 0.46 eV (20% of the mean size) in ωB97M-V, 0.55 (23%) in ωB97M(2) and 0.35 (15%) in CCSD(T). So ωB97M-V missed our pass mark (0.5 eV and 15%). On the 26 reactions by which the slabs' methods were checked, the mean absolute error was 0.72 eV (21% of the mean size) in ωB97M-V, 0.85 (25%) in ωB97M(2) and 0.32 (9.4%) in CCSD(T). On the 3 that burn ligands, the mean absolute error was 1.68 eV (2.7% of the mean size) in ωB97M-V, 1.68 (2.7%) in ωB97M(2) and 0.32 (2.1%) in CCSD(T) (on the 1 that gave a value). No scored case had Rh or Ir.", "enthalpy_at_25_°C_eV": {"ωB97M-V": 0.3, "ωB97M(2)": 0.35}}}, "doses": [{"dose": "Cu(dmap)2", "sum": "Cu(dmap)2(g) → Cu(s) + 2 CH3N(CH3)CH2C(CH3)O(g) + H2(g)", "steps": [{"step": "Cu(dmap)2(g) → Cu(dmap)2*", "rev-vdW-DF2": [-2.25, 0.0, 3.7, 3.7, 3.6], "r²SCAN+rVV10": [-2.65, 0.0, 3.7, 3.7, 3.6], "optB88-vdW": [-2.51, 0.0, 3.7, 3.7, 3.6], "RPBE": [0.02, 0.02, -2.1, -1.9, -1.8]}, {"step": "Cu(dmap)2* → Cu(CH3N(CH3)CH2C(CH3)O)(dmap)* + H*", "times": "2", "rev-vdW-DF2": [0.14, 0.81, 6.4, 7.6, 8.5], "r²SCAN+rVV10": [0.08, 0.78, 6.6, 7.8, 8.7], "optB88-vdW": [0.21, 0.86, 5.8, 7.1, 8.1], "RPBE": [-0.06, 0.95, 4.8, 6.4, 7.4], "bonds_at_the_saddle": "C–H 1.72 Å", "log10_prefactor": 14.7}, {"step": "Cu(CH3N(CH3)CH2C(CH3)O)(dmap)* → Cu(dmap)* + CH3N(CH3)CH2C(CH3)O*", "times": "2", "note": "Its lowest proposed path had no saddle. Any further barrier is the height of a pose on that path over the lowest one.", "rev-vdW-DF2": [0.1, 0.14, 11.6, 11.9, 12.1], "r²SCAN+rVV10": [0.0, 0.1, 12.1, 12.5, 12.7], "optB88-vdW": [0.13, 0.13, 11.3, 11.6, 11.9], "RPBE": [0.32, 0.37, 9.3, 10.0, 10.5], "log10_prefactor": 13.2}, {"step": "Cu(dmap)* → Cu* + dmap*", "rev-vdW-DF2": [0.28, 0.6, 7.0, 8.0, 8.8], "r²SCAN+rVV10": [0.29, 0.63, 6.6, 7.7, 8.5], "optB88-vdW": [0.26, 0.57, 7.2, 8.2, 8.9], "RPBE": [0.52, 0.63, 6.7, 7.8, 8.5], "bonds_at_the_saddle": "Cu–N 3.01 Å", "log10_prefactor": 13.3}, {"step": "Cu(dmap)* + dmap* → Cu(dmap)2*", "rev-vdW-DF2": [0.47, 0.73, 5.4, 6.7, 7.6], "r²SCAN+rVV10": [0.74, 0.88, 3.7, 5.3, 6.5], "optB88-vdW": [0.4, 0.66, 6.1, 7.3, 8.1], "RPBE": [0.17, 0.76, 5.1, 6.4, 7.4], "bonds_at_the_saddle": "Cu–O 2.57 Å", "log10_prefactor": 13.1}, {"step": "CH3N(CH3)CH2C(CH3)O* → CH3N(CH3)CH2C(CH3)O(g)", "times": "2", "rev-vdW-DF2": [0.86, 0.86, 9.5, 10.9, 11.9], "r²SCAN+rVV10": [1.2, 1.2, 5.9, 8.0, 9.4], "optB88-vdW": [1.0, 1.0, 8.0, 9.7, 10.9], "RPBE": [-0.52, 0.0, 13.0, 13.1, 13.1], "log10_prefactor": 18.5}, {"step": "2 H* → H2*", "rev-vdW-DF2": [0.37, 0.91, 4.5, 6.2, 7.4], "r²SCAN+rVV10": [0.67, 1.01, 3.6, 5.4, 6.7], "optB88-vdW": [0.27, 0.94, 4.3, 6.0, 7.2], "RPBE": [0.19, 0.94, 4.3, 6.0, 7.2], "bonds_at_the_saddle": "H–H 1.00 Å", "log10_prefactor": 14.2}, {"step": "H2* → H2(g)", "rev-vdW-DF2": [0.04, 0.04, 11.2, 11.1, 11.0], "r²SCAN+rVV10": [0.05, 0.05, 11.1, 11.1, 11.0], "optB88-vdW": [0.05, 0.05, 11.1, 11.0, 11.0], "RPBE": [-0.02, 0.0, 11.9, 11.6, 11.5], "log10_prefactor": 11.4}, {"step": "Cu* → Cu(s)", "reaction_energy_eV": {"rev-vdW-DF2": -0.81, "r²SCAN+rVV10": -0.97, "optB88-vdW": -0.76, "RPBE": -0.7}}]}]}, "competing_reactions": {"fastest_steps_of_each_reactant_and_ligand": {"Cu(dmap)2*": [{"step": "Cu(dmap)2* → Cu(dmap)* + dmap*", "rev-vdW-DF2": [-0.47, 0.26, 9.4, 9.9, 10.2], "r²SCAN+rVV10": [-0.74, 0.14, 10.6, 10.9, 11.1], "optB88-vdW": [-0.4, 0.27, 9.3, 9.8, 10.2], "RPBE": [-0.17, 0.59, 5.8, 6.9, 7.7], "bonds_at_the_saddle": "Cu–O 2.57 Å", "log10_prefactor": 12.1}, {"step": "Cu(dmap)2* → Cu(CH3N(CH3)CH2C(CH3)O)(dmap)* + H*", "values": "as above"}, {"step": "Cu(dmap)2* + H* → Cu(dmap)* + Hdmap*", "note": "Its top is the highest of several saddles.", "rev-vdW-DF2": [-0.18, 0.75, 6.0, 7.3, 8.2], "r²SCAN+rVV10": [-0.1, 0.9, 4.3, 5.9, 7.1], "optB88-vdW": [-0.13, 0.77, 5.6, 7.0, 8.0], "RPBE": [-0.28, 0.86, 4.8, 6.3, 7.4], "bonds_at_the_saddle": "Cu–O 1.95 Å, O–H 1.49 Å", "log10_prefactor": 13.8}, {"step": "Cu(dmap)2* → Cu(dmap)2(g)", "rev-vdW-DF2": [2.25, 2.25, -5.4, -1.3, 1.5], "r²SCAN+rVV10": [2.65, 2.65, -9.7, -4.8, -1.5], "optB88-vdW": [2.51, 2.51, -8.2, -3.6, -0.4], "RPBE": [-0.02, 0.0, 13.0, 13.1, 13.1], "log10_prefactor": 18.4}], "H2O*": [{"step": "H2O* + O* → 2 OH*", "rev-vdW-DF2": [-0.55, 0.0, 13.0, 12.9, 12.7], "r²SCAN+rVV10": [-0.78, 0.0, 13.0, 13.1, 13.0], "optB88-vdW": [-0.56, 0.0, 13.0, 12.9, 12.6], "RPBE": [-0.26, 0.08, 11.7, 11.7, 11.6], "bonds_at_the_saddle": "O–H 1.38 Å, H–O 1.11 Å", "log10_prefactor": 12.9}, {"step": "H2O* → H2O(g)", "rev-vdW-DF2": [0.31, 0.31, 11.7, 12.1, 12.3], "r²SCAN+rVV10": [0.44, 0.44, 10.2, 10.8, 11.3], "optB88-vdW": [0.32, 0.32, 11.5, 11.9, 12.2], "RPBE": [-0.04, 0.0, 13.0, 13.1, 13.1], "log10_prefactor": 14.8}, {"step": "dmap* + H2O* → Hdmap* + OH*", "rev-vdW-DF2": [0.3, 0.3, 9.1, 9.4, 9.6], "r²SCAN+rVV10": [0.36, 0.36, 8.1, 8.5, 8.9], "optB88-vdW": [0.29, 0.29, 9.4, 9.7, 9.8], "RPBE": [0.2, 0.22, 9.3, 9.5, 9.7], "bonds_at_the_saddle": "O–H 1.39 Å, O–H 1.08 Å", "log10_prefactor": 12.1}], "dmap*": [{"step": "dmap* + H2O* → Hdmap* + OH*", "values": "as above"}, {"step": "dmap* → CH3N(CH3)CH2C(CH3)O* + H*", "rev-vdW-DF2": [0.72, 1.18, 2.8, 4.7, 6.1], "r²SCAN+rVV10": [0.82, 1.28, 1.8, 3.8, 5.3], "optB88-vdW": [0.74, 1.22, 2.4, 4.4, 5.8], "RPBE": [0.42, 1.1, 3.7, 5.4, 6.7], "bonds_at_the_saddle": "C–H 1.68 Å", "log10_prefactor": 15.1}]}, "the_precursor_alone": {"about": "One dose and purge of the precursor on the clean face at 400 °C, in rev-vdW-DF2's simulation.", "gases_given_off_less_taken_up_per_nm2": {"CH3N(CH3)CH2C(CH3)O(g)": 250000, "Cu(dmap)2(g)": -120000, "H2(g)": 120000, "Hdmap(g)": 360}, "left_on_each_nm2": {}, "one_of_its_routes": "Cu(dmap)2(g) → Cu(s) + 2 CH3N(CH3)CH2C(CH3)O(g) + H2(g)", "steps": [{"step": "Cu(dmap)2(g) → Cu(dmap)2*", "values": "as above"}, {"step": "Cu(dmap)2* → Cu(dmap)* + dmap*", "values": "as above"}, {"step": "Cu(dmap)* → Cu* + dmap*", "values": "as above"}, {"step": "dmap* → CH3N(CH3)CH2C(CH3)O* + H*", "times": "2", "values": "as above"}, {"step": "CH3N(CH3)CH2C(CH3)O* → CH3N(CH3)CH2C(CH3)O(g)", "times": "2", "values": "as above"}, {"step": "2 H* → H2*", "values": "as above"}, {"step": "H2* → H2(g)", "values": "as above"}, {"step": "Cu* → Cu(s)", "values": "as above"}]}, "by_thermodynamics": {"about": "Each reactant's most favourable overall reaction by itself or with the film, whatever its rate, among the calculated solids and this network's gases, by rev-vdW-DF2's free energy at 300 °C.", "Cu(dmap)2": {"reaction": "Cu(dmap)2(g) → Cu(s) + 3 C(s) + CO2(g) + N2(g) + 6 CH4(g)", "electronic energy, and free energy at 200, 300 and 400 °C with each gas at 1 bar, in eV": {"rev-vdW-DF2": [-3.91, -9.41, -10.43, -11.43], "r²SCAN+rVV10": [-3.74, -9.24, -10.25, -11.26], "optB88-vdW": [-3.98, -9.49, -10.5, -11.51], "RPBE": [-5.63, -11.13, -12.14, -13.15]}, "agreement": "The functionals agree on the sign at 300 °C, where they differ by up to 1.89 eV, or 17% of its mean size."}, "H2O": "none"}, "decomposition_in_the_gas": {"method": "Single points in Gaussian bases in our DFT code, on PBE0-D3(BJ) structures, for the single steps that a search with the learned potential OrbMol-v2 found likeliest. Saddles have transition-state theory's rates, and bonds that break without one a ceiling, from rejoining at every collision. The rates are for 10 Pa of the vapour in 100 Pa of N2, and are forward ones alone, so less is lost where the products rejoin. Surfaces, chains and routes of several steps aren't counted, and can be far faster. Against 5 measured rates of silanes' and aluminium alkyls' eliminations at high pressure, the rates were off by a mean factor of 18.1 in ωB97M-V, 19.8 in PBE0-D3(BJ) and 86.0 in r²SCAN-D4. As free-energy barriers, in ωB97M-V, 8 differences between them of over 0.2 eV (0.68 on average) were 29% off, and 100% had the right sign. So ωB97M-V missed our pass mark (tenfold, with differences under 50% off and 85% right in sign). No transition metal's rate was checked, nor the slowing at low pressure. These rates aren't in the simulation.", "Cu(dmap)2": {"fastest_at_400_°C": "Cu(dmap)2 → CuH(dmap) + CH3N(CH3)CH2C(CH3)O", "log10 of the calculated channels' forward rate per second at 200, 300 and 400 °C": {"ωB97M-V": [-3.4, -0.4, 1.7], "PBE0-D3(BJ)": [-2.5, 0.4, 2.4], "r²SCAN-D4": [-1.3, 1.3, 3.2], "ωB97M(2)": [-3.2, -0.2, 1.9]}}, "H2O": {"fastest_at_400_°C": "H2O → OH + H", "log10 of a ceiling on the calculated channels' forward rate per second at 200, 300 and 400 °C": {"ωB97M-V": [-45.4, -36.0, -29.4], "PBE0-D3(BJ)": [-44.1, -35.0, -28.5], "r²SCAN-D4": [-44.1, -34.9, -28.5], "ωB97M(2)": [-45.7, -36.3, -29.6], "CCSD(T)": [-45.7, -36.3, -29.6]}}}}, "simulated_growth": {"about": "Simulated every 25 °C. Growth is the metal's atoms a nm² in the last cycle, and counts from 0.15. It's unlimited, as in chemical vapour deposition, if it's over 30 or if a dose of the precursor by itself still deposits over a quarter as much after 200 to 1,900 s of it, on the shared steps, which lack any traps or routes that this cycle's add. That deposit may then still be changing, by tenfold or more. What one reactant deposits otherwise is named at about that share, and etching is a net loss of the metal. Such rates assume an endless supply of gas. Self-limited growth needn't be saturated, since the cycle may clear the residues that stop a reactant by itself. A window is where growth is self-limited, the metal's share of the deposit is within 9 at.% of the film's, the precursor doesn't go on depositing with its residues, and no foreign solid is named. One is named only if it's favoured at the end of every dose (in unlimited growth, of the precursor's), among the elements and the incomplete set of compounds, nearly all binary, that were calculated. The face also has to hold over one atom a nm² of each of its foreign elements, even if only in whole ligands, so a solid may be favoured within a window too. Of several, the one that gains most for each of its atoms is named, though another may be more stable. All four functionals put every checked deposition from a halide, a carbonyl or RuO4 too far uphill, by about half of its enthalpy's mean size, so a lack of growth, or etching, may be false even where they agree.", "doubt": "Published ALD with this precursor runs at 80 to 175 °C, so any deposition by itself there, and the unlimited growth that follows from it, are probably false. As the precursor lands, a ligand already lets go of much of its hold on the metal, so its binding includes that, and its first barriers aren't those of the whole molecule. Whether a search finds such a form is partly chance, and can make similar precursors' binding differ by over 2 eV. The precursor's carbon has no sink in the model's main runs, so any that stays shuts the face, and limits the growth by assumption. A lack of deposition by the precursor alone, or a window's upper end, is therefore no sign that it's stable. In the other limit, if its carbon can also become graphite with no barrier, which may be too easy, the precursor alone first goes on depositing at 50 °C in rev-vdW-DF2. Only bare C atoms and chains become graphite, so any other fragments can jam the face, and delay that by over 100 K. Near or below the simulated amounts of O*, DFT's layers rebuild the face or react, so their saturation is unsure, and a real face may go on reacting.", "rev-vdW-DF2": {"outcomes": {"50 to 650 °C": "unlimited growth"}, "°C": [100, 150, 200, 250, 300, 350, 400], "Cu in a cycle": [1000, 2500, 14000, 65000, 130000, 130000, 120000], "Cu from the precursor alone, with no sink for its carbon": [1000, 2500, 14000, 65000, 130000, 130000, 120000], "Cu from the precursor alone, if its residues can form solids, and its carbon graphite, with no barrier": [1000, 2500, 14000, 65000, 130000, 130000, 120000], "C left in broken ligands by its first dose": [0, 0, 0, 0, 0, 0, 0]}, "r²SCAN+rVV10": {"outcomes": {"50 °C": "unlimited growth, with solid CuO favoured", "75 to 125 °C": "unlimited growth", "150 °C": "unlimited growth, with solid C favoured", "175 to 325 °C": "unlimited growth", "350 to 625 °C": "unlimited growth, with solid C favoured", "650 °C": "unlimited growth"}, "°C": [100, 150, 200, 250, 300, 350, 400], "Cu in a cycle": [330, 680, 5400, 22000, 82000, 130000, 120000], "Cu from the precursor alone, with no sink for its carbon": [330, 760, 5400, 22000, 82000, 130000, 120000], "Cu from the precursor alone, if its residues can form solids, and its carbon graphite, with no barrier": [330, 760, 5400, 22000, 82000, 130000, 120000], "C left in broken ligands by its first dose": [0, 0.13, 0.042, 0.024, 0.014, 0.0089, 0.43]}, "optB88-vdW": {"outcomes": {"50 °C": "unlimited growth, with solid Cu2O favoured", "75 to 650 °C": "unlimited growth"}, "°C": [100, 150, 200, 250, 300, 350, 400], "Cu in a cycle": [88, 910, 8300, 38000, 120000, 130000, 120000], "Cu from the precursor alone, with no sink for its carbon": [88, 910, 8300, 38000, 120000, 130000, 120000], "Cu from the precursor alone, if its residues can form solids, and its carbon graphite, with no barrier": [88, 910, 8300, 38000, 120000, 130000, 120000], "C left in broken ligands by its first dose": [0, 0, 0, 0, 0, 0, 0]}, "RPBE": {"outcomes": {"50 to 650 °C": "no growth of Cu"}, "°C": [100, 150, 200, 250, 300, 350, 400], "Cu in a cycle": [0, 0, 0, 0, 0, 0, 0], "Cu from the precursor alone, with no sink for its carbon": [0, 0, 0, 0, 0, 0, 0], "Cu from the precursor alone, if its residues can form solids, and its carbon graphite, with no barrier": [0, 0, 0, 0, 0, 0, 0], "C left in broken ligands by its first dose": [0, 0, 0, 0, 0, 0, 0], "at_400_°C_where_the_cycles_give_no_growth": {"left_on_each_nm2": {}, "most_limiting_step": "Cu(dmap)2* → Cu(dmap)* + dmap*, in the dose and purge of Cu(dmap)2. Its barrier on the bare face is 0.59 eV. Made ten times faster both ways, it raises the growth a few cycles later from 2.9e-06 to 2.1e-05, the most of 12 tried that pile up no residue. Over the last 20 of 200 more cycles the mean growth is 2.1e-05 with that haste, and 2.9e-06 without."}}, "rev-vdW-DF2, if every adsorbate crowds every other": {"50 to 650 °C": "unlimited growth"}}, "one_simulated_cycle": {"about": "Cycle 27 of rev-vdW-DF2's simulation at 50 °C, on each nm². Only the largest amounts are given.", "doses": [{"dose": "Cu(dmap)2", "gases_given_off_less_taken_up": {"CH3N(CH3)CH2C(CH3)O(g)": 2600, "Cu(dmap)2(g)": -1600, "H2(g)": 1100, "Hdmap(g)": 490, "H2O(g)": 0.12}, "left_after_its_purge": {"O*": 4.4, "dmap*": 2.0, "H*": 0.86}}, {"dose": "H2O", "gases_given_off_less_taken_up": {"H2(g)": 0.36, "Hdmap(g)": 0.28, "CH3N(CH3)CH2C(CH3)O(g)": 0.17, "H2O(g)": -0.12}, "left_after_its_purge": {"O*": 4.5, "dmap*": 1.6, "H*": 0.27}}]}, "simulated_window_up_to_400_°C": {"rev-vdW-DF2": "none", "r²SCAN+rVV10": "none", "optB88-vdW": "none", "RPBE": "none", "agreement": "No functional has one.", "rev-vdW-DF2, if every adsorbate crowds every other": "none"}}